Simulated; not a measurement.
{"formula": "Sr2VF7", "space_group": "P2_1/c", "property": "effective masses", "method": {"name": "r²SCAN+U without spin–orbit coupling or phonons, as the bare bands' conductivity masses, averaged over each edge's carriers at 300 K", "program": "The DFT code and BoltzTraP2 26.3.1"}, "notes": ["A carrier's mass is the harmonic mean over directions.", "The distance to the next band is the least at one k-point, among the states within 0.1 eV of the edge.", "A density-of-states mass is that of one band with both spins which would hold as many carriers.", "The moments are held in their order, which a real crystal may have lost at 300 K. Another order, even of nearly the same energy, can halve or double a heavy mass.", "Values are capped at 50 mₑ. A heavier mass is only rough, and the interpolation's noise can make it far too light.", "These masses can depend strongly on the U, and with the same U two codes differed by a quarter in one of our tests. Real carriers in such a crystal may hop as small polarons, which are left out.", "Coordinates of k are in the reciprocal axes of the conventional cell.", "The remaining notes are on the crystal's structure and ground state.", "In our tests on five chlorides and bromides, the gap in r²SCAN with a U was up to 1.5 eV too narrow. We have tested no fluoride, whose gap may be several eV too narrow.", "r²SCAN+U can choose the wrong magnetic order, or give one to a crystal that really has none."], "caution": "Some of these results are doubtful; see the notes after them.", "structure": {"cell": {"a": 5.375, "b": 12.08, "c": 8.149, "beta": 90.5}, "sites": [["Sr", "4e", 0.2368, 0.0609, 0.3206], ["Sr", "4e", 0.2353, 0.7187, 0.4499], ["V", "4e", 0.2815, 0.126, 0.7807], ["F", "4e", 0.0215, 0.1056, 0.594], ["F", "4e", 0.0223, 0.248, 0.3009], ["F", "4e", 0.1935, 0.1311, 0.0174], ["F", "4e", 0.2071, 0.5363, 0.2831], ["F", "4e", 0.4002, 0.5739, 0.6274], ["F", "4e", 0.4854, 0.2328, 0.2928], ["F", "4e", 0.4877, 0.1062, 0.5765]], "relaxed_in": "r²SCAN+U (U = 1 eV on V)", "starting_structure": "a guess, made by putting other elements into another crystal's structure, and relaxing or resizing it with learned potentials"}, "values": {"electron_mass_mₑ": 39, "electron_masses_by_direction_mₑ": {"along b": 23, "at 6° from the normal to the ab plane": 40, "at 6° from a": "over 50"}, "electron_density_of_states_mass_mₑ": 11, "effective_density_of_conduction_states_at_300_K_per_cm3": 8.8e+20, "conduction_bottom_at": "Γ", "distance_to_the_next_conduction_band_of_its_spin_eV": 0.0, "distance_to_the_conduction_bottom_of_the_other_spin_eV": 1.2, "hole_mass_mₑ": "over 50", "hole_masses_by_direction_mₑ": {"at 19° from a": 23, "at 19° from the normal to the ab plane": "over 50", "along b": "over 50"}, "hole_density_of_states_mass_mₑ": 15, "effective_density_of_valence_states_at_300_K_per_cm3": 1.5e+21, "valence_top_at": "zone-boundary point k = (0.5, 0, −0.5)", "distance_to_the_next_valence_band_of_its_spin_eV": 0.0, "distance_to_the_valence_top_of_the_other_spin_eV": 2.8}, "ground_state": {"method": "r²SCAN+U", "program": "dft", "energy_above_hull_meV_per_atom": 0, "magnetic_order": "ferromagnetic", "kind_of_order_is_decided_in_this_method": false}, "notes_on_the_results": {"notes": ["Electrons, whose edge lies at Γ: 23.4 mₑ along b, 40.3 at 6° from the normal to the ab plane and 110 at 6° from a, with a harmonic mean of 38.9. Their density-of-states mass, that of one band with both spins which would hold as many carriers as all their valleys do, is 10.7 mₑ. At the edge's own wavevector, the next band of its spin lies 0.07 eV higher. Among the states within 0.1 eV of the edge, that vertical distance falls to zero. The other spin's edge lies about 1.20 eV higher.", "Holes, whose edge lies at the zone-boundary point k = (0.5, 0, −0.5): 23.0 mₑ at 19° from a, 75 at 19° from the normal to the ab plane and 1000 along b, with a harmonic mean of 52. Their density-of-states mass, that of one band with both spins which would hold as many carriers as all their valleys do, is 15.4 mₑ. Two bands of one spin meet at the edge, to within 5 meV. The other spin's edge lies about 2.80 eV lower.", "The gap of these bands, 2.65 eV, is well under HSE06's, 4.44, but HSE06 can overstate the gaps of such compounds, so either may be the nearer.", "The interpolation failed our checks on a uniform k-mesh of 108 points, so these masses are from one of 280, with any finer points near the band edges.", "The remaining notes are on the crystal's structure and ground state.", "The magnetic order is undecided, since the lowest states are too close to rank with confidence.", "The gap depends on the order: in r²SCAN+U and on the same k-points, another state, with opposed spins and no net moment, has a gap that is 0.08 eV wider."], "on_the_method": {"known_error": "We have no test on magnets or on bands as narrow as its electrons' and holes', whose masses depend strongly on the functional and the U, and whose real carriers often hop as small polarons."}}, "run_times": {"this_property": ["r²SCAN+U single point with band energies, 9 runs (40 atoms, 84 k-points, spin-polarised): from 63 s (bands at 38 k-points) to 3.0 min (bands at 320 k-points) on 16 vCPUs (AMD EPYC), summing to 19 min.", "BoltzTraP2, band interpolation and Boltzmann transport, 2 runs (40 atoms, 12 bands): 4 s (69 irreducible k-points) and 7 s (454 irreducible k-points) on 4 vCPUs (Intel Xeon).", "Together these used 5.0 vCPU-hours."]}}